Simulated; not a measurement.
{"formula": "RbCON4H", "space_group": "P-1", "property": "refractive index and optical absorption", "method": {"name": "r²SCAN by independent particles, moved to HSE06's gap, without excitons, local fields, phonons or spin–orbit coupling", "program": "dft", "known_error": "In our tests on 54 crystals with direct gaps over 1.2 eV, it missed the refractive index measured below the gap by 3% on average, while Abbe numbers were about a quarter too high, and absorption near the edge was often only half the measured."}, "notes": ["Local fields, which are strong in a molecule or a molecular ion, would lower the index most along its bonds, and can halve the birefringence, though they hardly changed a carbonate's.", "Coordinates of k are in the reciprocal axes of the conventional cell.", "The remaining notes are on the crystal's structure and ground state.", "The gap in r²SCAN is typically 20 to 30% too narrow, by our tests."], "values": {"refractive_index_at_long_wavelengths": 1.62, "electronic_permittivity": 2.63, "refractive_index_at_589_nm": 1.64, "refractive_index_at_589_nm_by_polarisation": {"at 18° from c": 1.44, "at 36° from a": 1.72, "at 39° from b": 1.75}, "birefringence_at_long_wavelengths": 0.284, "birefringence_at_589_nm": 0.306, "abbe_number": 40, "onset_of_direct_absorption_at_1_per_μm_eV": 5.35, "onset_above_band_gap_eV": 0.15, "onset_of_direct_absorption_at_10_per_μm_eV": 5.43, "direct_absorption_at_589_nm_per_μm": 0, "efficiency_of_an_ideal_solar_cell_0.5_μm_thick_by_direct_absorption_percent": 0.0}, "structure": {"cell": {"a": 4.915, "b": 7.229, "c": 7.417, "alpha": 64.48, "beta": 72.08, "gamma": 89.65}, "sites": [["Rb", "2i", 0.1151, 0.4226, 0.2714], ["C", "2i", 0.3817, 0.9154, 0.7825], ["O", "2i", 0.3362, 0.7252, 0.8359], ["N", "2i", 0.1853, 0.0505, 0.7544], ["N", "2i", 0.3093, 0.2421, 0.6971], ["N", "2i", 0.37, 0.9677, 0.2603], ["N", "2i", 0.4257, 0.7722, 0.3104], ["H", "2i", -0.0289, 0.0243, 0.7644]], "relaxed_in": "r²SCAN", "starting_structure": "a measured one from the Crystallography Open Database"}, "ground_state": {"method": "r²SCAN", "program": "dft", "energy_above_hull_meV_per_atom": 208, "magnetic_order": "none"}, "notes_on_the_results": {"notes": ["Every transition is moved up by 1.05 eV, which makes the least direct gap 5.22 eV, as in HSE06. That is also its band gap, to within 0.02 eV.", "The transition across r²SCAN's least direct gap, at a point near k = (0.42, 0.02, 0.28), is weak: its Kane energy 2|p|²/m is 0.01 eV, as a mean over polarisations. The first transition at that point whose mean Kane energy is 1 eV or more lies 2.53 eV higher.", "Some polarisation reaches 1 per μm at 5.32 eV, and each has done so by 6.05 eV. But they don't all reach it at once until 6.29 eV.", "Up to 12 eV, the mean ε₂, smoothed by 0.1 eV, has peaks of 2.9 at 5.6 eV, 4.2 at 7.8 eV and 2.2 at 9.4 eV.", "The onsets share the error of HSE06's gap. In our tests on crystals other than halides to which it gave 4 to 6 eV, HSE06 missed 14 measured band gaps by 0.4 eV on average, nearly always too narrow, and 28 edges of absorption by as much, either way."]}, "run_times": {"this_property": ["HSE06 single point with band energies (16 atoms, 36 k-points, bands at 8 k-points): 14 s on 16 vCPUs (AMD EPYC).", "r²SCAN single point with independent-particle optics (16 atoms, 80 k-points, 40-point k-mesh for the optics, 89 bands, k·p interpolation between the k-points): 39 s on 4 vCPUs (AMD EPYC).", "r²SCAN single point with independent-particle optics (16 atoms, 80 k-points, 1 k-point for the optics, 28 empty bands): 21 s on 4 vCPUs (AMD EPYC).", "Together these used 7.7 vCPU-minutes."]}}